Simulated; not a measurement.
{"formula": "KMgBe2F8", "space_group": "P-1", "property": "refractive index and optical absorption", "method": {"name": "r²SCAN by independent particles, moved to HSE06's gap, without excitons, local fields, phonons or spin–orbit coupling", "program": "dft", "known_error": "We have no test on magnets, and in our tests on 54 other crystals with direct gaps over 1.2 eV, it missed the refractive index measured below the gap by 3% on average."}, "notes": ["The onsets share the error of HSE06's gap. We have no test on such magnets, and in our tests on 44 magnetic insulators of 3d metals HSE06 missed the measured gap by 0.7 eV on average.", "Coordinates of k are in the reciprocal axes of the conventional cell.", "The remaining notes are on the crystal's structure and ground state.", "Where the moments lie on non-metals, the gap in r²SCAN can be far narrower than a hybrid functional's.", "r²SCAN can choose the wrong magnetic order, or give one to a crystal that really has none."], "caution": "Some of these results are doubtful; see the notes after them.", "values": {"refractive_index_at_long_wavelengths": 1.45, "electronic_permittivity": 2.13, "refractive_index_at_589_nm": 1.5, "refractive_index_at_589_nm_by_polarisation": {"at 59° from a": 1.37, "at 40° from c": 1.38, "at 38° from b": 1.75}, "birefringence_at_long_wavelengths": 0.277, "birefringence_at_589_nm": 0.388, "abbe_number": 8.9, "onset_of_direct_absorption_at_1_per_μm_eV": 3.08, "onset_above_band_gap_eV": 0.13, "onset_of_direct_absorption_at_10_per_μm_eV": 3.28, "direct_absorption_at_589_nm_per_μm": 0, "efficiency_of_an_ideal_solar_cell_0.5_μm_thick_by_direct_absorption_percent": 3.9}, "structure": {"cell": {"a": 4.928, "b": 4.96, "c": 7.269, "alpha": 104.16, "beta": 96, "gamma": 118.24}, "sites": [["K", "1a", 0, 0, 0], ["Mg", "1f", 0.5, 0, 0.5], ["Be", "2i", 0.2611, 0.4629, 0.717], ["F", "2i", 0.0736, 0.8275, 0.3264], ["F", "2i", 0.2836, 0.761, 0.6798], ["F", "2i", 0.383, 0.6041, 0.9631], ["F", "2i", 0.4949, 0.6142, 0.3463]], "relaxed_in": "r²SCAN", "starting_structure": "a calculated one from the Alexandria database"}, "ground_state": {"method": "r²SCAN", "program": "dft", "energy_above_hull_meV_per_atom": 62, "magnetic_order": "ferromagnetic", "kind_of_order_is_decided_in_this_method": false}, "notes_on_the_results": {"notes": ["Every transition is moved up by 1.73 eV, which makes the least direct gap 2.97 eV, as in HSE06. That is also its band gap, to within 0.02 eV.", "The transition across r²SCAN's least direct gap, at the zone-boundary point k = (0.5, −0.5, 0), is forbidden or nearly so: its Kane energy 2|p|²/m is under 0.01 eV. No transition at that point up to 3.0 eV higher has a mean Kane energy of 1 eV.", "Some polarisation reaches 1 per μm at 3.03 eV, and at 3.28 eV all of them do, a spread of 0.25 eV. The first polarisation lies at 29° from c and the last at 40° from a, 69° apart.", "Up to 10 eV, the mean ε₂, smoothed by 0.1 eV, has peaks of 2.3 at 3.4 eV, 1.5 at 4.9 eV and 0.34 at 5.9 eV.", "The mean indices, the absorption, its onsets and the efficiency are from n and k averaged over the three principal polarisations, whose permittivities are the eigenvalues of the complex tensor. The electronic permittivity is the mean of those eigenvalues in the static limit, and so needn't be the mean index squared.", "Sunlight (AM1.5G) offers 2.1 mA/cm² above the band gap of 2.95 eV, of which a film 500 nm thick on a mirror, with no reflection at its front, absorbs 1.6. With only the radiative loss of a perfect absorber with that gap, a film's efficiency would be 3.9%. That is as uncertain as the absorption near the edge.", "The shift exceeds the gap that it corrects, so the strength of the absorption near the edge is uncertain. Where that absorption is strong, the index is uncertain too, even at long wavelengths. In a magnet one shift for all transitions is crude, and those within an ion's own shell, which colour many such crystals, are missing.", "The remaining notes are on the crystal's structure and ground state.", "The crystal's relaxation began in space group R-3 with 12 atoms in the primitive cell, and didn't keep that symmetry.", "The magnetic order is undecided, since the lowest states are too close to rank with confidence."]}, "run_times": {"this_property": ["HSE06 single point with band energies (12 atoms, 60 k-points, bands at 7 k-points, spin-polarised): 53 s on 16 vCPUs (Intel Xeon).", "r²SCAN single point with independent-particle optics (12 atoms, 288 k-points, 74 bands, k·p interpolation between the k-points, spin-polarised): 47 s on 16 vCPUs (Intel Xeon).", "r²SCAN single point with independent-particle optics (12 atoms, 288 k-points, 1 k-point for the optics, 16 empty bands, spin-polarised): 39 s on 16 vCPUs (Intel Xeon).", "Together these used 37 vCPU-minutes."]}}